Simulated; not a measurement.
{"formula": "Cu2MnTe4", "space_group": "Imma", "property": "orbital make-up of the electronic states", "method": {"name": "r²SCAN, with Löwdin's projections of the states", "program": "our DFT code", "known_error": "In our tests on 61 crystals, our DFT code and VASP agreed within 0.05 eV on a centre and 1 point on a share nine times in ten, but another choice of orbitals often changes a share by 10 to 60% of itself, and typically moves a centre by 0.1 eV, or by 0.3 for an early metal's d and 0.7 for a metal's p."}, "notes": ["Our DFT code projects the states on free atoms' orbitals, made orthogonal by Löwdin's method, and our own script averages over energy, so counts and shares are approximate.", "A shell's centre is the mean energy of the middle 80% of its filled states, over all its element's atoms, and its marks are the means around their 10% and 90% points. Its count includes its share of the bonds, so a formally empty shell has one too.", "Energies are from the Fermi level, and states are counted down to −12 eV, or −17 for Te 5s and Te 5p. A shell may have gaps between its marks, so its centre is a mean and needn't be a level. Weight in a distant band can pull a mark far out, and the centre too.", "Densities of states are of both spins, and are converged to about 5%, except beside narrow peaks and in dips. Those at the Fermi level are averaged over about 0.1 eV, so beside a steep edge they take in its tail.", "The rest of the states lies in shells that aren't named, such as most elements' outer s, or in no orbital, as between the atoms. Most metals' empty p shells aren't projected on, so their neighbours' counts and shares take in part of that weight.", "These states are calculated without spin–orbit coupling, which would split Te 5p.", "The remaining notes are on the crystal's structure and ground state.", "r²SCAN can give a metal moments that are too large, or that the real one lacks, and can choose the wrong order."], "structure": {"cell": {"a": 7.827, "b": 7.867, "c": 11.243}, "sites": [["Cu", "4a", 0, 0, 0], ["Cu", "4e", 0, 0.25, 0.6197], ["Mn", "4c", 0.25, 0.25, 0.25], ["Te", "8h", 0, 0.0097, 0.245], ["Te", "8i", 0.234, 0.25, 0.0082]], "relaxed_in": "r²SCAN", "starting_structure": "a calculated one from the Alexandria database"}, "values": {"filled_shells": {"Cu 3d": {"electrons_per_atom": 9.7, "centre_eV": -3.03, "lower_mark_eV": -4.0, "upper_mark_eV": -1.8}, "Mn 3d": {"electrons_per_atom": 5.5, "centre_eV": -3.4, "lower_mark_eV": -4.6, "upper_mark_eV": -1.6}, "Te 5s": {"electrons_per_atom": 1.9, "centre_eV": -11.45, "lower_mark_eV": -12.4, "upper_mark_eV": -8.0}, "Te 5p": {"electrons_per_atom": 4.5, "centre_eV": -3.04, "lower_mark_eV": -5.3, "upper_mark_eV": -0.7}}, "states_at_the_fermi_level_per_eV_per_atom": 0.62, "mean_states_per_eV_per_atom_in_ranges_from_the_fermi_level": {"−1.5 to 0 eV": 0.55, "−0.3 to 0 eV": 0.64, "0 to 0.3 eV": 0.61, "0 to 1.5 eV": 0.46}, "shares_at_the_fermi_level_percent": {"Te 5p": 70, "Cu 3d": 15, "Mn 3d": 9, "Te 5s": 2, "the rest": 4}, "states_at_the_fermi_level_per_eV_per_atom_of_its_element": {"Cu 3d": 0.32, "Mn 3d": 0.4, "Te 5s": 0.019, "Te 5p": 0.76}}, "ground_state": {"method": "r²SCAN", "program": "our DFT code", "energy_above_hull_meV_per_atom": 61, "magnetic_order": "ferromagnetic"}, "notes_on_the_results": {"notes": ["Within 1.5 eV of the Fermi level the density of states, per eV and atom and averaged over about 0.1 eV, is highest (0.91) at the lower end of that range. Within 1.5 eV of the Fermi level it is lowest (0.26) at +0.90 eV."]}, "run_times": {"this_property": ["Our DFT code, r²SCAN single point with density of states (14 atoms, 7×7×7 k-mesh, 12×12×12 k-mesh for the density of states, spin-polarised): 7.3 min on 16 vCPUs (Intel Xeon)."]}}